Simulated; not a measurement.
{"formula": "LaCe2Pd2Cu2Si4", "space_group": "Immm", "property": "relaxed structure and formation energy", "method": {"name": "r²SCAN", "program": "dft", "known_error": "On alloys and other crystals with few anions or none in our tests, it missed measured formation enthalpies by 0.05 eV per atom and volumes by 1.5% on average. Its competing phases and elements may have used any of our builds. Put on one zero, their energies agreed within 0.13 meV per atom in nine of ten, but about one magnetic run in fifty ended in another state."}, "notes": ["A learned potential took the relaxation's first steps, and DFT finished it. No distortion of lower symmetry was looked for, except any that an order of spins or orbitals brings, so the crystal may be unstable against one.", "The hull is built from a list of measured and predicted phases of these elements, in the same method. Most of those were relaxed by a learned potential and then loosely by DFT, which in a few left the potential's cell as it was.", "In our tests the cohesive energies of 22 transition metals missed by 0.4 eV per atom on average, and a compound carries its elements' errors in proportion.", "The states at the Fermi level are averaged over about 0.1 eV.", "A label such as Si1 counts that element's sites, in the structure's order.", "Our list of phases has no other structure of this formula, so none was compared.", "r²SCAN leaves the 4f electron of trivalent Ce at the Fermi level, which can make an insulator a metal. A partly filled 4f shell has several states in r²SCAN, and a calculation can end in one that is up to 0.1 eV per atom above the lowest.", "r²SCAN can give a metal moments that are too large, or that the real one lacks, and can choose the wrong order.", "The moment on Ce is the spin alone, without the orbital moment, which opposes the spin and is usually larger."], "structure": {"cell": {"a": 4.184, "b": 4.23, "c": 24.203}, "sites": [["La", "2a", 0, 0, 0], ["Ce", "4j", 0.5, 0, 0.347], ["Pd", "4j", 0.5, 0, 0.0995], ["Cu", "4i", 0, 0, 0.2493], ["Si", "4i", 0, 0, 0.4499], ["Si", "4j", 0.5, 0, 0.1995]], "relaxed_in": "r²SCAN", "before_relaxation": {"source": "a calculated one from the Open Quantum Materials Database", "space_group": "Immm", "cell": {"a": 4.207, "b": 4.261, "c": 24.358}, "sites": [["La", "2a", 0, 0, 0], ["Ce", "4j", 0.5, 0, 0.3476], ["Pd", "4j", 0.5, 0, 0.0974], ["Cu", "4i", 0, 0, 0.2492], ["Si", "4i", 0, 0, 0.451], ["Si", "4j", 0.5, 0, 0.1987]]}}, "values": {"formation_energy_eV_per_atom": -0.797, "energy_above_hull_meV_per_atom": 11, "cohesive_energy_eV_per_atom": 5.03, "band_gap_eV": 0.0, "states_at_fermi_level_per_eV_per_atom": 0.78, "unenhanced_sommerfeld_coefficient_mJ_per_K2_per_mol_of_atoms": 1.84, "density_g_per_cm3": 6.76, "volume_Å3_per_atom": 19.47, "magnetic_order": "antiferromagnetic", "kind_of_order_is_decided_in_this_method": true, "net_moment_μB_per_formula_unit": 0.0, "dimensions_of_bonding": 3, "is_polar": false, "nearest_neighbours_Å": {"Cu–Si": 2.41, "Pd–Si": 2.42, "Si–Si": 2.43, "Ce–Cu": 3.15, "La–Pd": 3.19}, "neighbours": {"La": "4 Pd at 3.19 Å and 8 Si at 3.21 Å", "Ce": "4 Cu (2 at 3.15 and 2 at 3.16 Å), 6 Si (4 at 3.18 and 2 at 3.25 Å) and 4 Pd at 3.24 Å [1 more Si at 3.57 Å]", "Pd": "3 Si (1 at 2.42 and 2 at 2.43 Å), 2 La at 3.19 Å and 4 Ce at 3.24 Å", "Cu": "4 Si (2 at 2.41 and 2 at 2.45 Å), 4 Cu at 2.97 Å and 4 Ce (2 at 3.15 and 2 at 3.16 Å)", "Si1": "1 Si at 2.43 Å, 2 Pd at 2.43 Å, 4 La at 3.21 Å and 2 Ce at 3.25 Å", "Si2": "4 Cu (2 at 2.41 and 2 at 2.45 Å), 1 Pd at 2.42 Å and 4 Ce at 3.18 Å [1 more Ce at 3.57 Å]"}, "lowest_mixture_of_other_formulas": [{"formula": "CeCu2Si2", "space_group": "I4/mmm", "share_of_atoms": 0.455, "formation_energy_eV_per_atom": -0.612, "structure_is_from": "the Materials Project"}, {"formula": "CePdSi", "space_group": "P2_1/c", "share_of_atoms": 0.273, "formation_energy_eV_per_atom": -0.949, "structure_is_from": "the Materials Project"}, {"formula": "LaPdSi", "space_group": "P2_1/c", "share_of_atoms": 0.273, "formation_energy_eV_per_atom": -0.994, "structure_is_from": "the Materials Project"}], "energy_above_that_mixture_meV_per_atom": 11}, "notes_on_the_results": {"notes": ["The formation energy is relative to double hcp La, fcc Ce, fcc Pd (ferromagnetic in r²SCAN, unlike the real metal; the moments lower that metal by about 10 meV per Pd atom), fcc Cu and diamond Si."]}, "run_times": {"relaxation_and_ground_state": ["The learned potential PET-MAD, first guess at the structure, which DFT may not use (11 atoms): 9 s on 4 vCPUs (AMD EPYC).", "r²SCAN single point, 3 runs (11 atoms, spin-polarised): from 37 s (49 k-points) to 3.3 min (200 k-points, light settings) on 4 vCPUs (AMD EPYC), summing to 5.4 min.", "r²SCAN single point, 7 runs (spin-polarised): from 43 s (11 atoms, 400 k-points) to 4.0 min (22 atoms, 196 k-points) on 16 vCPUs (AMD EPYC), summing to 12 min.", "r²SCAN single point (22 atoms, 196 k-points, spin-polarised): 9.2 min on 32 vCPUs (AMD EPYC).", "r²SCAN relaxation, 2 runs (spin-polarised): 1.7 min (11 atoms, 200 k-points, 7 steps) and 4.5 min (22 atoms, 100 k-points, 2 steps) on 16 vCPUs (AMD EPYC).", "r²SCAN relaxation (22 atoms, 100 k-points, spin-polarised, 6 steps): 11 min on 32 vCPUs (AMD EPYC).", "r²SCAN single point (11 atoms, 200 k-points, light settings): 9 s on 4 vCPUs (AMD EPYC).", "r²SCAN single point, 3 runs (22 atoms, 100 k-points, spin-polarised, light settings): 14 to 23 s each on 16 vCPUs (AMD EPYC), summing to 55 s.", "r²SCAN single point with band energies (22 atoms, 196 k-points, bands at 164 k-points, spin-polarised): 76 s on 16 vCPUs (AMD EPYC).", "Together these used 17 vCPU-hours."]}}